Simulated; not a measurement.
{"material": "ZrNi₃ on AlGaAs₂(001)", "family": "metallic compounds on III–V and II–VI semiconductors", "design": {"semiconductor": "AlGaAs2", "face": "(001)", "contact": "ZrNi3"}, "name": "ZrNi₃ on AlGaAs₂(001)", "semiconductor": "AlGaAs2", "semiconductor_face": "(001)", "contact": "ZrNi3", "contact_structure": "relaxed from COD 1523228", "contact_space_group": "P6_3/mmc", "spin": "none, so any magnetic order is left out", "terminating_element": null, "segregated_element": null, "method": "Periodic cells of alternating semiconductor and contact, each with two interfaces and its own orientation of the contact, which takes the strain. The learned potential PET-MAD chose each cell's endings and arrangement. Our DFT code then relaxed all but the semiconductor's middle in r²SCAN (PAW, 480 eV). A barrier joins r²SCAN's Fermi level to the bulk's HSE06 band edges through the electrostatic potential in that middle, with spin–orbit coupling in the valence edge. It and the interface energy are means of the cell's two interfaces. The interface energy is against the bulk semiconductor and the strained contact, whose strain energy is the learned potential's, at the chemical potentials given, which are in the middle of any range that is left free, and against the pure element for any added atoms. That with no reservoir has each cell at the potentials that favour it least, of those that the two crystals allow with the difference between the two mixed elements held as given. A relaxation has settled once its forces are under 0.12 eV/Å and the next step promises under 0.03 eV, or once they are under 0.35 eV/Å and two steps have gained under 0.03 eV.", "check_against_measurements": {"summary": "This method failed its comparison with measurements on such contacts. Against 47 published barriers of cleanly laid contacts on III–V crystals, nearly all pure metals and two on an antimony-covered face, it was 0.30 eV off (root mean square), and 0.19 eV too low on average. The difference between two contacts on one crystal was 0.22 eV off, which is worse than the 0.17 eV of predicting none, though the difference between two semiconductors under one metal did beat that. These compounds, the ordered alloys and interface energies are unchecked. So these values are this method's, and aren't known to be a real contact's.", "properties": {}}, "notes": ["arsenic's chemical potential is against its layers as r²SCAN relaxed them, which lie much further apart than in grey arsenic", "every interface is clean and at 0 K; the search lets the outer 3 to 4 Å of each crystal mix, which for a reactive metal can take up most or all of the contact, as that may be only 11 Å thick", "the search is short and can miss the lowest arrangement, and the barriers have no image lowering or band bending", "the k-mesh is shifted to leave out the zone's centre, so states at a band's very edge aren't sampled; a negative barrier means that the Fermi level lies in the band, and its size is rough", "VASP supplied the band edges' small steps from the k-mesh to the true extrema, and the spin–orbit shift", "the two mixed elements' chemical potentials differ as the energies of formation of AlAs and GaAs do, or as nearly as the contact allows", "AlGaAs₂ is an ordered crystal, which stands for the alloy with equal parts", "a parent compound's calculated gap is 0.2 to 0.4 eV too narrow, so this crystal's is probably narrower than the real alloy's"], "caution": "Some of these results are doubtful; see the notes after them.", "electron_barrier_eV": 0.78, "hole_barrier_eV": 0.96, "hse06_band_gap_eV": 1.74, "interface_energy_J_per_m2": 0.86, "interface_energy_with_no_reservoir_J_per_m2": 1.38, "values_are": "means over the cells", "cells_without_a_result": 0, "barrier_standard_error_eV": 0.14, "barrier_standard_error_is": "from the 0.14 eV by which such a contact's cells usually scatter", "chemical_potentials_against_the_elements_eV": {"Al": -0.79, "Ga": -0.45, "As": -0.45, "Zr": -0.89, "Ni": -0.3}, "cells": [{"contact_face": "(11-20)", "contact_strains_percent": [5.2, -1.6], "area_angstrom2": 80.6, "formula": "Al20As45Ga20Ni65Zr25", "electron_barrier_eV": 0.78, "hole_barrier_eV": 0.96, "interface_energy_J_per_m2": 0.86, "rough_electron_barriers_at_the_semiconductors_upper_and_lower_faces_from_the_field_in_its_middle_eV": [0.69, 0.86], "k_mesh": [4, 4, 1], "largest_force_eV_per_angstrom": 0.077, "relaxation_settled": true, "thickest_mixed_layer_angstrom": 2.3, "contact_atoms": 90, "contact_atoms_over_3.6_angstrom_from_the_semiconductors": 59, "structure_from_the_learned_potential": {"lattice_angstrom": [[4.015, 8.029, 0.0], [-8.029, 4.015, 0.0], [4.124, 1.536, 38.444]], "species": ["Zr", "Zr", "Ni", "Zr", "Zr", "Ni", "Ni", "Ni", "Ni", "Ni", "Ni", "Ni", "Ni", "Ni", "Ni", "Ni", "Ni", "Ni", "Zr", "Zr", "Ni", "Ni", "Zr", "Zr", "As", "As", "As", "As", "As", "As", "As", "Al", "Al", "Al", "Al", "Al", "As", "As", "As", "As", "As", "Ga", "Ga", "Ga", "Ga", "Ga", "As", "As", "As", "As", "As", "Al", "Al", "Al", "Al", "Al", "As", "As", "As", "As", "As", "Ga", "Ga", "Ga", "Ga", "Ga", "As", "As", "As", "As", "As", "Al", "Al", "Al", "Al", "Al", "As", "As", "As", "As", "As", "Ga", "Ga", "Ga", "Ga", "Ga", "As", "As", "As", "As", "As", "Al", "Al", "Al", "Al", "Al", "As", "As", "As", "As", "As", "Zr", "Ga", "Ga", "Ga", "Ni", "Ga", "Ni", "As", "As", "Ga", "As", "Zr", "Ni", "Zr", "Ni", "Zr", "Ni", "Zr", "Ni", "Ni", "Ni", "Ni", "Ni", "Ni", "Ni", "Ni", "Ni", "Ni", "Ni", "Zr", "Ni", "Zr", "Zr", "Zr", "Ni", "Ni", "Ni", "Ni", "Ni", "Ni", "Ni", "Ni", "Ni", "Ni", "Ni", "Ni", "Zr", "Zr", "Zr", "Zr", "Ni", "Ni", "Ni", "Ni", "Ni", "Ni", "Ni", "Ni", "Ni", "Ni", "Ni", "Ni", "Zr", "Zr", "Zr", "Zr", "Ni", "Ni", "Ni", "Ni", "Ni", "Ni", "Ni", "Ni"], "cartesian_positions_angstrom": [[-6.173, 4.386, -15.842], [2.159, 7.658, -15.843], [-2.208, 2.383, -15.783], [-4.22, 8.309, -15.73], [0.204, 3.737, -15.728], [-1.803, 9.663, -15.781], [-3.777, 5.659, -15.67], [-0.239, 6.388, -15.673], [0.105, 8.731, -14.639], [-4.115, 3.317, -14.635], [-0.178, 1.392, -14.546], [-3.835, 10.65, -14.547], [-1.877, 4.738, -14.491], [-2.139, 7.313, -14.491], [1.927, 5.329, -14.177], [-5.944, 6.717, -14.171], [2.293, 7.772, -13.301], [-6.307, 4.272, -13.3], [-2.325, 2.28, -13.139], [-1.679, 9.768, -13.138], [-4.101, 8.133, -12.999], [0.088, 3.932, -12.994], [-3.879, 5.452, -12.992], [-0.131, 6.603, -12.993], [0.3, 1.686, -12.317], [-4.291, 10.385, -12.313], [-6.017, 8.042, -11.668], [-2.272, 7.776, -11.461], [-1.742, 4.276, -11.459], [1.237, 8.233, -11.239], [-5.251, 3.82, -11.236], [2.04, 6.116, -10.072], [-6.051, 5.945, -10.078], [-1.967, 9.874, -9.918], [-2.041, 2.175, -9.918], [-2.006, 6.027, -9.769], [-4.023, 10.039, -8.579], [0.015, 2.016, -8.579], [0.078, 6.019, -8.505], [-4.089, 6.033, -8.508], [0.003, 10.041, -8.454], [-4.012, 12.05, -7.134], [-4.022, 8.044, -7.102], [0.009, 4.008, -7.099], [0.044, 8.014, -7.058], [-4.056, 4.038, -7.06], [-6.054, 4.019, -5.662], [2.009, 4.015, -5.672], [2.044, 8.026, -5.663], [-2.014, 4.012, -5.682], [-1.998, 8.033, -5.682], [-2.007, 10.037, -4.256], [-6.022, 6.022, -4.256], [2.007, 6.022, -4.256], [-2.007, 2.007, -4.256], [-2.007, 6.022, -4.256], [0.0, 10.037, -2.844], [-4.015, 6.022, -2.844], [-4.015, 10.037, -2.844], [0.0, 2.007, -2.844], [0.0, 6.022, -2.844], [-4.015, 4.015, -1.422], [-4.015, 8.029, -1.422], [0.0, 0.0, -1.422], [0.0, 4.015, -1.422], [0.0, 8.029, -1.422], [-6.022, 4.015, 0.0], [2.007, 4.015, 0.0], [2.007, 8.029, 0.0], [-2.007, 4.015, 0.0], [-2.007, 8.029, 0.0], [-2.007, 10.037, 1.411], [-6.022, 6.022, 1.411], [2.007, 6.022, 1.411], [-2.007, 2.007, 1.411], [-2.007, 6.022, 1.411], [0.0, 10.037, 2.822], [-4.015, 6.022, 2.822], [-4.015, 10.037, 2.822], [0.0, 2.007, 2.822], [0.0, 6.022, 2.822], [-4.015, 4.015, 4.245], [-4.015, 8.029, 4.245], [0.0, 0.0, 4.245], [0.0, 4.015, 4.245], [0.0, 8.029, 4.245], [-6.01, 3.962, 5.682], [2.001, 3.986, 5.642], [1.99, 8.086, 5.709], [-2.022, 4.004, 5.685], [-1.98, 8.029, 5.707], [1.829, 6.015, 6.976], [-6.017, 5.981, 7.019], [-1.999, 6.003, 7.092], [-1.873, 10.012, 7.162], [-1.988, 2.061, 7.181], [-4.104, 10.053, 8.272], [0.095, 2.179, 8.544], [-4.074, 6.036, 8.546], [-0.078, 5.812, 8.623], [-3.902, 2.117, 8.75], [-5.914, 8.148, 9.544], [-2.871, 8.254, 9.608], [3.994, 8.015, 9.688], [-0.358, 7.921, 9.921], [-0.665, 3.917, 9.997], [-3.094, 4.209, 10.236], [-4.103, 6.634, 10.842], [-2.276, 10.912, 11.106], [2.103, 6.387, 11.234], [-1.099, 1.687, 11.283], [0.742, 3.773, 11.875], [-1.856, 6.132, 12.062], [3.814, 7.767, 12.148], [-0.014, 9.959, 12.184], [0.347, 7.416, 12.232], [-5.706, 5.304, 12.232], [-1.825, 3.574, 12.26], [-3.824, 8.947, 12.313], [0.208, 2.112, 13.482], [1.981, 8.962, 13.496], [2.25, 6.275, 13.568], [-2.048, 10.874, 13.563], [-3.926, 6.745, 13.592], [-0.088, 4.984, 13.618], [-3.778, 4.246, 13.636], [-1.725, 8.291, 13.673], [-0.145, 9.984, 14.804], [-2.082, 5.917, 14.816], [-5.688, 5.174, 14.795], [-6.083, 7.871, 14.778], [-3.684, 9.176, 14.842], [-4.085, 11.888, 14.868], [-1.751, 3.216, 14.89], [0.282, 7.296, 14.91], [-2.039, 10.884, 16.046], [-4.038, 6.861, 16.034], [-3.792, 4.248, 16.066], [-1.782, 8.259, 16.106], [2.0, 8.892, 16.258], [-0.01, 4.877, 16.216], [0.242, 2.225, 16.204], [2.236, 6.222, 16.222], [-1.651, 3.176, 17.464], [0.348, 7.193, 17.486], [3.885, 7.927, 17.469], [1.868, 3.913, 17.419], [-0.064, 9.911, 17.46], [-2.069, 5.888, 17.441], [-5.746, 5.221, 17.441], [-3.75, 9.224, 17.464], [1.987, 8.877, 18.701], [-0.019, 4.868, 18.675], [0.244, 2.222, 18.672], [2.244, 6.242, 18.687], [-2.032, 10.886, 18.825], [-4.038, 6.871, 18.818], [-3.775, 4.23, 18.821], [-1.768, 8.25, 18.835], [-5.672, 5.178, 20.034], [-3.67, 9.204, 20.074], [-0.129, 9.93, 20.071], [-2.14, 5.927, 20.037], [-4.084, 11.899, 20.089], [-6.073, 7.907, 20.044], [-1.737, 3.199, 20.056], [0.286, 7.23, 20.094], [-2.019, 10.868, 21.272], [-4.04, 6.893, 21.282], [-3.773, 4.211, 21.282], [-1.779, 8.265, 21.276], [1.991, 8.869, 21.497], [-0.013, 4.861, 21.397], [0.238, 2.227, 21.393], [2.243, 6.247, 21.5]]}, "structure_relaxed_in_r2scan": {"lattice_angstrom": [[4.015, 8.029, 0.0], [-8.029, 4.015, 0.0], [4.123, 1.536, 38.431]], "species": ["Zr", "Zr", "Ni", "Zr", "Zr", "Ni", "Ni", "Ni", "Ni", "Ni", "Ni", "Ni", "Ni", "Ni", "Ni", "Ni", "Ni", "Ni", "Zr", "Zr", "Ni", "Ni", "Zr", "Zr", "As", "As", "As", "As", "As", "As", "As", "Al", "Al", "Al", "Al", "Al", "As", "As", "As", "As", "As", "Ga", "Ga", "Ga", "Ga", "Ga", "As", "As", "As", "As", "As", "Al", "Al", "Al", "Al", "Al", "As", "As", "As", "As", "As", "Ga", "Ga", "Ga", "Ga", "Ga", "As", "As", "As", "As", "As", "Al", "Al", "Al", "Al", "Al", "As", "As", "As", "As", "As", "Ga", "Ga", "Ga", "Ga", "Ga", "As", "As", "As", "As", "As", "Al", "Al", "Al", "Al", "Al", "As", "As", "As", "As", "As", "Zr", "Ga", "Ga", "Ga", "Ni", "Ga", "Ni", "As", "As", "Ga", "As", "Zr", "Ni", "Zr", "Ni", "Zr", "Ni", "Zr", "Ni", "Ni", "Ni", "Ni", "Ni", "Ni", "Ni", "Ni", "Ni", "Ni", "Ni", "Zr", "Ni", "Zr", "Zr", "Zr", "Ni", "Ni", "Ni", "Ni", "Ni", "Ni", "Ni", "Ni", "Ni", "Ni", "Ni", "Ni", "Zr", "Zr", "Zr", "Zr", "Ni", "Ni", "Ni", "Ni", "Ni", "Ni", "Ni", "Ni", "Ni", "Ni", "Ni", "Ni", "Zr", "Zr", "Zr", "Zr", "Ni", "Ni", "Ni", "Ni", "Ni", "Ni", "Ni", "Ni"], "cartesian_positions_angstrom": [[-6.178, 4.352, -15.85], [2.165, 7.691, -15.85], [-2.205, 2.394, -15.773], [-4.211, 8.317, -15.746], [0.194, 3.726, -15.746], [-1.807, 9.65, -15.768], [-3.782, 5.657, -15.678], [-0.232, 6.386, -15.679], [0.099, 8.722, -14.642], [-4.109, 3.322, -14.641], [-0.159, 1.4, -14.533], [-3.856, 10.638, -14.532], [-1.862, 4.73, -14.494], [-2.152, 7.318, -14.495], [1.903, 5.326, -14.249], [-5.919, 6.719, -14.243], [2.292, 7.72, -13.29], [-6.307, 4.319, -13.288], [-2.347, 2.25, -13.151], [-1.658, 9.795, -13.146], [-4.144, 8.18, -12.998], [0.131, 3.883, -12.997], [-3.862, 5.432, -13.037], [-0.152, 6.618, -13.038], [0.218, 1.637, -12.281], [-4.214, 10.43, -12.276], [-6.019, 8.033, -11.579], [-2.291, 7.801, -11.465], [-1.724, 4.246, -11.466], [1.225, 8.164, -11.209], [-5.234, 3.884, -11.206], [2.016, 6.086, -10.029], [-6.03, 5.964, -10.031], [-1.995, 9.918, -9.939], [-2.017, 2.129, -9.94], [-2.007, 6.023, -9.799], [-4.025, 10.035, -8.554], [0.013, 2.012, -8.554], [0.054, 6.017, -8.49], [-4.068, 6.03, -8.49], [0.001, 10.038, -8.474], [-4.014, 12.046, -7.126], [-4.011, 8.043, -7.091], [-0.003, 4.003, -7.091], [0.04, 8.025, -7.067], [-4.052, 4.022, -7.068], [-6.05, 4.017, -5.66], [2.008, 4.015, -5.667], [2.038, 8.027, -5.66], [-2.017, 4.012, -5.671], [-1.997, 8.033, -5.671], [-2.007, 10.037, -4.256], [-6.022, 6.022, -4.256], [2.007, 6.022, -4.256], [-2.007, 2.007, -4.256], [-2.007, 6.022, -4.256], [0.0, 10.037, -2.844], [-4.015, 6.022, -2.844], [-4.015, 10.037, -2.844], [0.0, 2.007, -2.844], [0.0, 6.022, -2.844], [-4.015, 4.015, -1.422], [-4.015, 8.029, -1.422], [0.0, 0.0, -1.422], [0.0, 4.015, -1.422], [0.0, 8.029, -1.422], [-6.022, 4.015, 0.0], [2.007, 4.015, 0.0], [2.007, 8.029, 0.0], [-2.007, 4.015, 0.0], [-2.007, 8.029, 0.0], [-2.007, 10.037, 1.411], [-6.022, 6.022, 1.411], [2.007, 6.022, 1.411], [-2.007, 2.007, 1.411], [-2.007, 6.022, 1.411], [0.0, 10.037, 2.822], [-4.015, 6.022, 2.822], [-4.015, 10.037, 2.822], [0.0, 2.007, 2.822], [0.0, 6.022, 2.822], [-4.015, 4.015, 4.245], [-4.015, 8.029, 4.245], [0.0, 0.0, 4.245], [0.0, 4.015, 4.245], [0.0, 8.029, 4.245], [-6.01, 3.963, 5.668], [2.002, 3.983, 5.622], [1.993, 8.09, 5.696], [-2.02, 4.014, 5.677], [-1.98, 8.03, 5.688], [1.833, 6.013, 6.961], [-6.017, 5.983, 7.021], [-2.006, 6.017, 7.106], [-1.857, 10.015, 7.157], [-1.979, 2.065, 7.188], [-4.082, 10.013, 8.251], [0.11, 2.15, 8.541], [-4.076, 6.09, 8.518], [-0.065, 5.81, 8.59], [-3.9, 2.129, 8.741], [-5.877, 8.131, 9.538], [-2.861, 8.248, 9.644], [3.973, 7.976, 9.688], [-0.365, 7.899, 9.911], [-0.639, 3.914, 9.975], [-3.068, 4.225, 10.214], [-4.091, 6.63, 10.854], [-2.275, 10.925, 11.117], [2.093, 6.412, 11.222], [-1.083, 1.703, 11.27], [0.769, 3.757, 11.844], [-1.893, 6.117, 12.145], [3.779, 7.788, 12.167], [-0.03, 9.986, 12.243], [0.323, 7.409, 12.217], [-5.662, 5.279, 12.245], [-1.831, 3.57, 12.256], [-3.812, 8.963, 12.327], [0.183, 2.151, 13.465], [1.956, 8.952, 13.508], [2.241, 6.282, 13.55], [-2.059, 10.868, 13.608], [-3.949, 6.753, 13.615], [-0.067, 4.946, 13.581], [-3.787, 4.23, 13.655], [-1.73, 8.309, 13.67], [-0.134, 9.971, 14.823], [-2.08, 5.91, 14.821], [-5.706, 5.175, 14.799], [-6.072, 7.862, 14.821], [-3.697, 9.192, 14.843], [-4.086, 11.891, 14.881], [-1.76, 3.233, 14.907], [0.258, 7.277, 14.921], [-2.037, 10.878, 16.069], [-4.034, 6.858, 16.052], [-3.803, 4.244, 16.092], [-1.785, 8.267, 16.113], [1.989, 8.893, 16.244], [-0.007, 4.87, 16.22], [0.235, 2.218, 16.193], [2.24, 6.226, 16.213], [-1.657, 3.172, 17.466], [0.353, 7.199, 17.483], [3.878, 7.922, 17.47], [1.876, 3.908, 17.422], [-0.066, 9.909, 17.474], [-2.061, 5.889, 17.442], [-5.754, 5.217, 17.44], [-3.747, 9.227, 17.468], [1.982, 8.872, 18.695], [-0.016, 4.862, 18.671], [0.238, 2.218, 18.665], [2.245, 6.238, 18.682], [-2.032, 10.884, 18.829], [-4.038, 6.867, 18.81], [-3.775, 4.234, 18.816], [-1.77, 8.248, 18.834], [-5.67, 5.175, 20.024], [-3.668, 9.206, 20.068], [-0.133, 9.923, 20.069], [-2.144, 5.925, 20.028], [-4.083, 11.906, 20.074], [-6.075, 7.894, 20.033], [-1.736, 3.204, 20.046], [0.283, 7.221, 20.08], [-2.027, 10.875, 21.28], [-4.037, 6.899, 21.269], [-3.777, 4.202, 21.272], [-1.774, 8.254, 21.282], [1.993, 8.863, 21.467], [-0.004, 4.856, 21.38], [0.224, 2.228, 21.378], [2.239, 6.249, 21.466]]}}], "notes_on_the_results": {"notes": ["in cell 1 the two interfaces together are rich in the semiconductor's anions, as the search could choose among a face's endings and add atoms; a real contact with fewer to draw on could have another barrier", "in its cell the two crystals have mixed, so the interface isn't abrupt: the barrier there is that of the mixed layer found, and not of the contact's own crystal and face, and the interface energy includes the heat of that reaction, as far as this thin cell and short search let it go", "the search could add or remove atoms at the chemical potentials given, as if from a reservoir, and the interface energy includes what that gained; had the two crystals been their only source, with pure elements left over or the alloy's proportions shifted, the same cells would give 1.38 J/m², or less if those elements reacted in turn", "along (001) this ordered alloy is a stack of pure planes, and the search tried only three of each face's four endings, so which parent compound's layer meets the contact, and a surplus of up to a plane, may come from that limit or from only a slight preference"]}, "run_times": ["structure search with the learned potential PET-MAD (175 atoms): 564 s on 16 vCPUs (Intel Xeon).", "r²SCAN relaxation in our DFT code (175 atoms): 272 s on 16 vCPUs (AMD EPYC).", "r²SCAN single point in our DFT code (175 atoms): 1,799 s on 60 vCPUs (Intel Xeon)."]}